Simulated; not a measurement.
{"formula": "Na3PaF8", "space_group": "I4/mmm", "property": "relaxed structure and formation energy", "method": {"name": "r²SCAN", "program": "dft", "known_error": "On compounds of Pa to Cm in our tests, with or without rVV10, it missed over 50 measured formation enthalpies by 0.07 to 0.08 eV per atom and 147 volumes by 2.2% on average."}, "notes": ["A learned potential took the relaxation's first steps, and DFT finished it. No distortion of lower symmetry was looked for, except any that an order of spins or orbitals brings, so the crystal may be unstable against one.", "The values with spin–orbit coupling rest on a further run, with no atom moved. All the others leave it out. With Pa to Cm we haven't tested the coupling's effect on the formation energy against measurement, and it can differ much between functionals and between programs.", "The hull is built from a list of measured and predicted phases of these elements, in the same method. Most of those were relaxed by a learned potential and then loosely by DFT, which in a few left the potential's cell as it was.", "In our tests the cohesive energies of Th to Cm missed by up to 1 eV per atom.", "A label such as Na1 counts that element's sites, in the structure's order.", "The formation energy is relative to bcc Na, tetragonal Pa and F₂ molecules.", "Our list of phases has no other structure of this formula, so none was compared.", "Few compounds of Pa have been made, so a missing competing phase is likelier than usual.", "Protactinium has no stable isotope, so this crystal is radioactive.", "Where empty 5f levels set the gap, that in r²SCAN can be far narrower than a hybrid functional's, and we haven't tested it against measurement.", "With spin–orbit coupling a gap in r²SCAN is usually too narrow, so it needn't be nearer the real one than the gap without."], "values": {"formation_energy_eV_per_atom": -3.61, "energy_above_hull_meV_per_atom": 0, "cohesive_energy_eV_per_atom": 5.0, "band_gap_eV": 4.94, "gap_is_direct": false, "least_direct_gap_eV": 4.96, "density_g_per_cm3": 4.72, "volume_Å3_per_atom": 13.25, "magnetic_order": "none", "formation_energy_with_spin_orbit_eV_per_atom": -3.62, "band_gap_with_spin_orbit_eV": 4.73, "least_direct_gap_with_spin_orbit_eV": 4.75, "dimensions_of_bonding": 3, "is_polar": false, "nearest_neighbours_Å": {"Pa–F": 2.21, "Na–F": 2.39}, "neighbours": {"Na1": "8 F at 2.40 Å [NaF₈ cube]", "Na2": "8 F at 2.39 Å [NaF₈ cube]", "Pa": "8 F at 2.21 Å [PaF₈ cube]", "F": "1 Pa at 2.21 Å and 3 Na (2 at 2.39 and 1 at 2.40 Å)"}, "shortest_distances_of_other_pairs_Å": {"Na–Na": 3.83, "Na–Pa": 3.83}, "lowest_mixture_of_other_formulas": [{"formula": "Na2PaF7", "space_group": "C2/c", "share_of_atoms": 0.833, "formation_energy_eV_per_atom": -3.687, "structure_is_by_analogy": true}, {"formula": "NaF", "space_group": "Fm-3m", "share_of_atoms": 0.167, "formation_energy_eV_per_atom": -2.951, "structure_is_from": "the Materials Project"}], "energy_above_that_mixture_meV_per_atom": -46}, "measured": ["Measured at 100 K: a = 5.442 Å and c = 10.848 Å (Inorganic Chemistry, 2014; COD 4337364). The relaxed volume is 1.0% smaller. In the measured cell, the relaxed fractional coordinates put every atom within 0.02 Å of its measured place.", "Measured: volume 13.79 Å³/atom (diffraction)."], "structure": {"cell": {"a": 5.423, "c": 10.817}, "sites": [["Na", "2a", 0, 0, 0], ["Na", "4d", 0, 0.5, 0.25], ["Pa", "2b", 0, 0, 0.5], ["F", "16m", 0.2351, 0.2351, 0.3822]], "relaxed_in": "r²SCAN", "before_relaxation": {"source": "a measured one from the Crystallography Open Database", "space_group": "I4/mmm", "cell": {"a": 5.442, "c": 10.848}, "sites": [["Na", "2a", 0, 0, 0], ["Na", "4d", 0, 0.5, 0.25], ["Pa", "2b", 0, 0, 0.5], ["F", "16m", 0.2333, 0.2333, 0.3831]]}}, "notes_on_the_results": {"notes": ["Through its 8 F, each Na shares edges with 8 Na and 4 Pa. Through its 8 F, Pa shares edges with 12 Na.", "The relaxed crystal is itself among the listed phases, one from the Materials Project, and the Materials Project or the COD lists a sample in its space group.", "No moments survive from a start with parallel spins.", "The band gap is indirect, from the zone-boundary point k = (0, 0, 1) to Γ. The least direct gap lies at the zone-boundary point k = (0, 0, 1). Here k is in the reciprocal axes of the conventional cell."]}, "run_times": {"relaxation_and_ground_state": ["r²SCAN single point, 3 runs (12 atoms): from 3 s (36 k-points) to 7 s (245 k-points) on 4 vCPUs (AMD EPYC), summing to 17 s.", "r²SCAN relaxation (12 atoms, 75 k-points, 5 steps): 17 s on 4 vCPUs (AMD EPYC).", "r²SCAN single point with band energies, 2 runs (12 atoms, 75 k-points): 4 s (bands at 26 k-points) and 6 s (bands at 62 k-points) on 4 vCPUs (AMD EPYC).", "r²SCAN+SOC single point with band energies (12 atoms, 36 k-points, bands at 8 k-points): 24 s on 4 vCPUs (AMD EPYC).", "r²SCAN+SOC single point with band energies (12 atoms, 36 k-points, with a search for the band edges over many further k-points): 34 s on 16 vCPUs (AMD EPYC).", "Together these used 14 vCPU-minutes."]}}